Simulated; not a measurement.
{"material": "β-Al₁.₅In₀.₂₅Ga₀.₂₅O₃/β-Al₀.₇₅Ga₁.₂₅O₃ on β-Al₀.₇₅Ga₁.₂₅O₃(001)", "family": "junctions of β-Ga₂O₃'s alloys", "design": {"substrate": "beta-Al0.75Ga1.25O3", "face": "001", "first": "beta-Al1.5In0.25Ga0.25O3", "second": "beta-Al0.75Ga1.25O3"}, "junction": "β-Al₁.₅In₀.₂₅Ga₀.₂₅O₃/β-Al₀.₇₅Ga₁.₂₅O₃ on β-Al₀.₇₅Ga₁.₂₅O₃(001)", "structure": "β-gallia", "substrate": "β-Al₀.₇₅Ga₁.₂₅O₃", "face": "(001)", "method": {"program": "dft", "version": "0.2.0 for most permittivities and relaxations of superlattices", "settings": "PAW at 520 eV. Each layer is relaxed in r²SCAN as a strained bulk crystal. Its band edges are those of a dielectric-dependent hybrid, which is PBE0 with its share of exact exchange set once to the inverse of the layer's electronic permittivity in r²SCAN. r²SCAN adds the shifts from a finer k-mesh and from spin–orbit coupling. The potentials at the atoms of an r²SCAN superlattice line up the two layers, whose middles are held while the interfaces relax, and the barriers are the mean of its two interfaces'."}, "check_against_measurements": {"summary": "The barrier for electrons was compared with 10 measured junctions of β-(Al,Ga)₂O₃ on β-Ga₂O₃ (Bhuiyan et al., 2020, 2021 and 2023; Wakabayashi et al., 2018), each a valence offset from photoemission plus measured gaps, with up to 52% Al, which was rounded to eighths. Its mean error was 0.07 eV in a value and 0.12 eV in a change between two junctions, but nine of the ten come from one laboratory and are uncertain by 0.15 to 0.2 eV, and four are on (100), which isn't offered here since its calculated value depends by up to 0.2 eV on where the alloy's cell is cut. The barrier for holes, on which the type of alignment rests, failed its check, and the face's effect, alloys with In or more Al, other substrates and the gaps are unchecked.", "properties": {"barrier for electrons": {"bar": "met", "least_change_taken_as_resolved": "0.2 eV"}}, "failed": {"barrier for holes": "an error in a change of 0.133 eV, against a bar of 0.06 and 0.125 for predicting no change"}}, "warnings": "An alloy is one small ordered cell, the interfaces are undoped, and the atoms don't vibrate. Whether a layer could be grown, or would relax its strain, separate or take another structure, is untested.", "definitions": "The barrier for electrons is the second layer's conduction edge less the first's, and that for holes is the first's valence edge less the second's. Of the four methods, the last is the result, and the only one that the check against measurements speaks of. The substrate only sets the lattice in the plane. Strain is positive under tension, against a lattice that in an alloy is interpolated linearly between calculated ones.", "barriers_from_the_first_layer_into_the_second_eV": {"r²SCAN": {"electrons": -0.212, "holes": -0.007}, "HSE06": {"electrons": -0.147, "holes": -0.027}, "dielectric-dependent hybrid": {"electrons": -0.221, "holes": -0.185}, "that hybrid with spin–orbit coupling": {"electrons": -0.221, "holes": -0.185}}, "calculated_alignment": "straddling (type I)", "layers": [{"material": "β-Al₁.₅In₀.₂₅Ga₀.₂₅O₃", "is_an_ordered_model_of_an_alloy": true, "strains_along_the_cell_vectors_in_the_plane_percent": [-0.12, 0.07], "principal_strains_in_the_plane_percent": [-0.12, 0.07], "strain_along_the_growth_percent": 0.32, "mean_bonds_A": {"In–O": 2.128, "Al–O": 1.949, "Al–O in tetrahedra": 1.779, "Ga–O in tetrahedra": 1.825}, "electronic_permittivity_r2scan": 3.21, "share_of_exact_exchange": 0.312, "orbitals_of_the_edges_r2scan": {"valence": {"O 2p": 0.978, "Al 3p": 0.013}, "conduction": {"O 2s": 0.277, "O 2p": 0.119, "In 5s": 0.22, "Al 3s": 0.196, "Al 3p": 0.02, "Ga 4s": 0.158, "Ga 4p": 0.006}}, "gap_eV": {"r²SCAN": 3.876, "HSE06": 4.963, "dielectric-dependent hybrid": 6.342, "that hybrid with spin–orbit coupling": 6.343}, "structure_before_relaxing_A": {"symbols": ["O", "O", "O", "O", "O", "O", "O", "O", "O", "O", "O", "O", "In", "Al", "Al", "Al", "Al", "Al", "Al", "Ga"], "cell": [[12.086, 0.0, 0.0], [0.0, 2.991, 0.0], [-1.335594, 0.0, 5.561867]], "positions": [[1.847275, 0.0, 0.611805], [7.890275, 1.4955, 0.611805], [5.651408, 0.0, 1.4294], [11.694408, 1.4955, 1.4294], [9.411467, 0.0, 2.430536], [3.368467, 1.4955, 2.430536], [1.338938, 0.0, 3.131331], [7.381938, 1.4955, 3.131331], [5.098998, 0.0, 4.132467], [-0.944002, 1.4955, 4.132467], [8.903131, 0.0, 4.950062], [2.860131, 1.4955, 4.950062], [7.557383, 0.0, 1.746426], [1.514383, 1.4955, 1.746426], [3.193022, 0.0, 3.815441], [9.236022, 1.4955, 3.815441], [10.724463, 0.0, 1.140183], [4.681463, 1.4955, 1.140183], [0.025943, 0.0, 4.421684], [6.068943, 1.4955, 4.421684]]}, "structure_after_relaxing_A": {"symbols": ["O", "O", "O", "O", "O", "O", "O", "O", "O", "O", "O", "O", "In", "Al", "Al", "Al", "Al", "Al", "Al", "Ga"], "cell": [[12.086, 0.0, 0.0], [0.0, 2.991, 0.0], [-1.314685, 0.0, 5.578871]], "positions": [[1.791532, -0.0, 0.624567], [7.967429, 1.4955, 0.458449], [5.416088, -0.0, 1.308388], [11.736583, 1.4955, 1.470121], [9.60983, 0.0, 2.543118], [3.285543, 1.4955, 2.374318], [1.322652, 0.0, 3.155542], [7.500875, 1.4955, 3.326964], [4.984953, -0.0, 4.026326], [-0.821594, 1.4955, 4.212521], [9.143926, 0.0, 5.056376], [2.854668, 1.4955, 4.886749], [7.523046, 0.0, 1.795852], [1.472297, 1.4955, 1.765607], [3.130224, -0.0, 3.746666], [9.412875, 1.4955, 3.932302], [10.827062, 0.0, 1.210028], [4.504255, 1.4955, 1.043008], [0.074881, 0.0, 4.473577], [5.976027, 1.4955, 4.378233]]}}, {"material": "β-Al₀.₇₅Ga₁.₂₅O₃", "is_an_ordered_model_of_an_alloy": true, "strains_along_the_cell_vectors_in_the_plane_percent": [0.0, 0.0], "principal_strains_in_the_plane_percent": [-0.0, 0.0], "strain_along_the_growth_percent": -0.12, "mean_bonds_A": {"Al–O": 1.936, "Ga–O": 1.987, "Ga–O in tetrahedra": 1.843}, "electronic_permittivity_r2scan": 3.45, "share_of_exact_exchange": 0.29, "orbitals_of_the_edges_r2scan": {"valence": {"O 2p": 0.98, "Ga 4p": 0.008}, "conduction": {"O 2s": 0.309, "O 2p": 0.052, "Al 3s": 0.131, "Ga 4s": 0.496, "Ga 4p": 0.011}}, "gap_eV": {"r²SCAN": 3.657, "HSE06": 4.79, "dielectric-dependent hybrid": 5.936, "that hybrid with spin–orbit coupling": 5.937}, "structure_before_relaxing_A": {"symbols": ["O", "O", "O", "O", "O", "O", "O", "O", "O", "O", "O", "O", "Al", "Al", "Al", "Ga", "Ga", "Ga", "Ga", "Ga"], "cell": [[12.086, 0.0, 0.0], [0.0, 2.991, 0.0], [-1.378429, 0.0, 5.569971]], "positions": [[1.842563, 0.0, 0.612697], [7.885563, 1.4955, 0.612697], [5.6404, 0.0, 1.431483], [11.6834, 1.4955, 1.431483], [9.392749, 0.0, 2.434077], [3.349749, 1.4955, 2.434077], [1.314823, 0.0, 3.135894], [7.357823, 1.4955, 3.135894], [5.067172, 0.0, 4.138489], [-0.975828, 1.4955, 4.138489], [8.865009, 0.0, 4.957274], [2.822009, 1.4955, 4.957274], [7.543933, 0.0, 1.748971], [1.500933, 1.4955, 1.748971], [3.163638, 0.0, 3.821], [9.206638, 1.4955, 3.821], [10.715682, 0.0, 1.141844], [4.672682, 1.4955, 1.141844], [-0.008111, 0.0, 4.428127], [6.034889, 1.4955, 4.428127]]}, "structure_after_relaxing_A": {"symbols": ["O", "O", "O", "O", "O", "O", "O", "O", "O", "O", "O", "O", "Al", "Al", "Al", "Ga", "Ga", "Ga", "Ga", "Ga"], "cell": [[12.086, 0.0, 0.0], [0.0, 2.991, 0.0], [-1.407807, 0.0, 5.5634]], "positions": [[1.835889, -0.0, 0.670861], [7.821627, 1.4955, 0.634397], [5.668664, 0.0, 1.426288], [11.758487, 1.4955, 1.457143], [9.334858, -0.0, 2.393443], [3.313077, 1.4955, 2.437972], [1.347938, 0.0, 3.127194], [7.315649, 1.4955, 3.090827], [4.972767, -0.0, 4.112704], [-0.989107, 1.4955, 4.137924], [8.827507, -0.0, 4.968665], [2.811166, 1.4955, 4.903993], [7.50264, 0.0, 1.741779], [1.508095, 1.4955, 1.780607], [3.153061, 0.0, 3.79119], [9.191885, 1.4955, 3.804368], [10.735992, 0.0, 1.164483], [4.650844, 1.4955, 1.124134], [0.026478, 0.0, 4.449962], [5.99441, 1.4955, 4.41607]]}}], "superlattice": {"thicknesses_A": {"β-Al₀.₇₅Ga₁.₂₅O₃": 13.9, "β-Al₁.₅In₀.₂₅Ga₀.₂₅O₃": 13.9}, "atoms_held": [1, 4, 7, 10, 13, 16, 19, 21, 23, 25, 26, 28, 31, 34, 37, 39, 41, 44, 46, 48, 51, 53, 54, 56, 58, 60, 63, 66, 69, 72, 75, 78, 80, 82, 85, 88, 91, 93, 95, 98], "structure_before_relaxing_A": {"symbols": ["O", "O", "O", "O", "O", "O", "O", "O", "O", "O", "O", "O", "O", "O", "O", "O", "O", "O", "O", "O", "O", "O", "O", "O", "O", "O", "O", "O", "O", "O", "Al", "Al", "Al", "Al", "Al", "Al", "Al", "Al", "Ga", "Ga", "Ga", "Ga", "Ga", "Ga", "Ga", "Ga", "Ga", "Ga", "Ga", "Ga", "O", "O", "O", "O", "O", "O", "O", "O", "O", "O", "O", "O", "O", "O", "O", "O", "O", "O", "O", "O", "O", "O", "O", "O", "O", "O", "O", "O", "O", "O", "In", "In", "Al", "Al", "Al", "Al", "Al", "Al", "Al", "Al", "Al", "Al", "Al", "Al", "Al", "Al", "Al", "Ga", "Ga", "Ga"], "cell": [[12.086, 0.0, 0.0], [0.0, 2.991, 0.0], [5.27977, 0.0, 27.855678]], "positions": [[1.835889, 0.0, 0.670861], [12.514082, 0.0, 6.234261], [11.106275, 0.0, 11.797661], [7.821627, 1.4955, 0.634397], [6.41382, 1.4955, 6.197797], [5.006013, 1.4955, 11.761197], [5.668664, 0.0, 1.426288], [4.260857, 0.0, 6.989688], [2.85305, 0.0, 12.553088], [11.758487, 1.4955, 1.457143], [10.35068, 1.4955, 7.020543], [8.942873, 1.4955, 12.583943], [9.334858, 0.0, 2.393443], [7.927051, 0.0, 7.956843], [6.519244, 0.0, 13.520243], [3.313077, 1.4955, 2.437972], [1.90527, 1.4955, 8.001372], [12.583463, 1.4955, 13.564772], [1.347938, 0.0, 3.127194], [12.026131, 0.0, 8.690594], [7.315649, 1.4955, 3.090827], [5.907842, 1.4955, 8.654227], [4.972767, 0.0, 4.112704], [3.56496, 0.0, 9.676104], [11.096893, 1.4955, 4.137924], [9.689086, 1.4955, 9.701324], [8.827507, 0.0, 4.968665], [7.4197, 0.0, 10.532065], [2.811166, 1.4955, 4.903993], [13.489359, 1.4955, 10.467393], [7.50264, 0.0, 1.741779], [6.094833, 0.0, 7.305179], [4.687026, 0.0, 12.868579], [1.508095, 1.4955, 1.780607], [12.186288, 1.4955, 7.344007], [10.778481, 1.4955, 12.907407], [3.153061, 0.0, 3.79119], [13.831254, 0.0, 9.35459], [9.191885, 1.4955, 3.804368], [7.784078, 1.4955, 9.367768], [10.735992, 0.0, 1.164483], [9.328185, 0.0, 6.727883], [7.920378, 0.0, 12.291283], [4.650844, 1.4955, 1.124134], [3.243037, 1.4955, 6.687534], [13.92123, 1.4955, 12.250934], [12.112478, 0.0, 4.449962], [10.704671, 0.0, 10.013362], [5.99441, 1.4955, 4.41607], [4.586603, 1.4955, 9.97947], [9.700672, 0.0, 17.322502], [8.385987, 0.0, 22.901373], [3.790569, 1.4955, 17.156384], [14.561884, 1.4955, 22.735255], [13.325228, 0.0, 18.006323], [12.010543, 0.0, 23.585194], [7.559723, 1.4955, 18.168056], [6.245038, 1.4955, 23.746927], [5.43297, 0.0, 19.241053], [16.204285, 0.0, 24.819924], [11.194683, 1.4955, 19.072253], [9.879998, 1.4955, 24.651124], [10.546477, 0.0, 14.274606], [9.231792, 0.0, 19.853477], [7.917107, 0.0, 25.432348], [4.6387, 1.4955, 14.446028], [15.410015, 1.4955, 20.024899], [14.09533, 1.4955, 25.60377], [14.208778, 0.0, 15.14539], [12.894093, 0.0, 20.724261], [11.579408, 0.0, 26.303132], [8.402231, 1.4955, 15.331585], [7.087546, 1.4955, 20.910456], [5.772861, 1.4955, 26.489327], [6.281751, 0.0, 16.17544], [4.967066, 0.0, 21.754311], [15.738381, 0.0, 27.333182], [12.078493, 1.4955, 16.005813], [10.763808, 1.4955, 21.584684], [9.449123, 1.4955, 27.163555], [15.432186, 0.0, 18.493787], [14.117501, 0.0, 24.072658], [9.381437, 1.4955, 18.463542], [8.066752, 1.4955, 24.042413], [12.354049, 0.0, 14.86573], [11.039364, 0.0, 20.444601], [9.724679, 0.0, 26.023472], [6.5507, 1.4955, 15.051366], [5.236015, 1.4955, 20.630237], [16.00733, 1.4955, 26.209108], [6.650202, 0.0, 17.907963], [5.335517, 0.0, 23.486834], [12.413395, 1.4955, 17.740943], [11.09871, 1.4955, 23.319814], [9.298706, 0.0, 15.592641], [7.984021, 0.0, 21.171512], [6.669336, 0.0, 26.750383], [3.113852, 1.4955, 15.497297], [13.885167, 1.4955, 21.076168], [12.570482, 1.4955, 26.655039]]}, "structure_after_relaxing_A": {"symbols": ["O", "O", "O", "O", "O", "O", "O", "O", "O", "O", "O", "O", "O", "O", "O", "O", "O", "O", "O", "O", "O", "O", "O", "O", "O", "O", "O", "O", "O", "O", "Al", "Al", "Al", "Al", "Al", "Al", "Al", "Al", "Ga", "Ga", "Ga", "Ga", "Ga", "Ga", "Ga", "Ga", "Ga", "Ga", "Ga", "Ga", "O", "O", "O", "O", "O", "O", "O", "O", "O", "O", "O", "O", "O", "O", "O", "O", "O", "O", "O", "O", "O", "O", "O", "O", "O", "O", "O", "O", "O", "O", "In", "In", "Al", "Al", "Al", "Al", "Al", "Al", "Al", "Al", "Al", "Al", "Al", "Al", "Al", "Al", "Al", "Ga", "Ga", "Ga"], "cell": [[12.086, 0.0, 0.0], [0.0, 2.991, 0.0], [5.27977, 0.0, 27.855678]], "positions": [[1.804837, -0.0, 0.613777], [12.514082, 0.0, 6.234261], [11.090857, 0.0, 11.814208], [7.809353, 1.4955, 0.663789], [6.41382, 1.4955, 6.197797], [5.057489, 1.4955, 11.781246], [5.664188, 0.0, 1.397402], [4.260857, 0.0, 6.989688], [2.901326, 0.0, 12.586147], [11.756289, 1.4955, 1.503323], [10.35068, 1.4955, 7.020543], [8.936915, 1.4955, 12.574786], [9.332203, 0.0, 2.393769], [7.927051, 0.0, 7.956843], [6.58163, 0.0, 13.619217], [3.306504, 1.4955, 2.41381], [1.90527, 1.4955, 8.001372], [12.570816, 1.4955, 13.561774], [1.351552, -0.0, 3.121498], [12.026131, 0.0, 8.690594], [7.312976, 1.4955, 3.098399], [5.907842, 1.4955, 8.654227], [4.972222, -0.0, 4.097749], [3.56496, 0.0, 9.676104], [11.09409, 1.4955, 4.15316], [9.689086, 1.4955, 9.701324], [8.827507, 0.0, 4.968665], [7.417571, -0.0, 10.538902], [2.811166, 1.4955, 4.903993], [13.505258, 1.4955, 10.483275], [7.494532, 0.0, 1.772989], [6.094833, 0.0, 7.305179], [4.767345, 0.0, 12.910863], [1.505914, 1.4955, 1.749688], [12.186288, 1.4955, 7.344007], [10.758869, 1.4955, 12.925494], [3.144047, 0.0, 3.785316], [13.831254, 0.0, 9.35459], [9.200708, 1.4955, 3.80915], [7.784078, 1.4955, 9.367768], [10.74966, 0.0, 1.173641], [9.328185, 0.0, 6.727883], [7.913123, 0.0, 12.306296], [4.637446, 1.4955, 1.099593], [3.243037, 1.4955, 6.687534], [13.944867, 1.4955, 12.270235], [12.112478, 0.0, 4.449962], [10.702189, -0.0, 10.026126], [5.99441, 1.4955, 4.41607], [4.593736, 1.4955, 9.997416], [9.669041, -0.0, 17.305465], [8.385987, 0.0, 22.901373], [3.810687, 1.4955, 17.138864], [14.561884, 1.4955, 22.735255], [13.325228, 0.0, 18.006323], [12.001277, 0.0, 23.580623], [7.559723, 1.4955, 18.168056], [6.246118, 1.4955, 23.759262], [5.43297, 0.0, 19.241053], [16.192459, 0.0, 24.796345], [11.194683, 1.4955, 19.072253], [9.893768, 1.4955, 24.660512], [10.569139, 0.0, 14.301087], [9.231792, 0.0, 19.853477], [7.935331, 0.0, 25.443374], [4.623376, 1.4955, 14.264927], [15.410015, 1.4955, 20.024899], [14.078403, 1.4955, 25.62146], [14.231197, 0.0, 15.203865], [12.894093, 0.0, 20.724261], [11.632541, 0.0, 26.338155], [8.348935, 1.4955, 15.273906], [7.087546, 1.4955, 20.910456], [5.760973, 1.4955, 26.49027], [6.235687, -0.0, 16.153319], [4.967066, 0.0, 21.754311], [15.678, -0.0, 27.243582], [12.071931, 1.4955, 16.035093], [10.763808, 1.4955, 21.584684], [9.500858, 1.4955, 27.162031], [15.432186, 0.0, 18.493787], [14.083832, -0.0, 24.079832], [9.381437, 1.4955, 18.463542], [8.074134, 1.4955, 24.051203], [12.388629, 0.0, 14.924141], [11.039364, 0.0, 20.444601], [9.771326, 0.0, 26.029868], [6.465577, 1.4955, 15.013115], [5.236015, 1.4955, 20.630237], [15.999994, 1.4955, 26.148781], [6.640937, -0.0, 17.893827], [5.335517, 0.0, 23.486834], [12.424517, 1.4955, 17.753787], [11.09871, 1.4955, 23.319814], [9.264191, -0.0, 15.571634], [7.984021, 0.0, 21.171512], [6.673542, 0.0, 26.746834], [3.180399, 1.4955, 15.440521], [13.885167, 1.4955, 21.076168], [12.609599, 1.4955, 26.773464]]}}, "run_times": ["r²SCAN relaxation of a strained layer in the DFT code, 2 runs (20 atoms): 31 to 54 s each on 16 vCPUs (AMD EPYC).", "r²SCAN bands and permittivity of a strained layer in the DFT code, 2 runs (20 atoms): 74 to 77 s each on 16 vCPUs (AMD EPYC).", "r²SCAN, HSE06, dielectric-dependent hybrid and spin–orbit levels of a strained layer in the DFT code, 2 runs (20 atoms): 95 to 105 s each on 16 vCPUs (Intel Xeon).", "r²SCAN relaxation of the superlattice (100 atoms): 94 s on 16 vCPUs (Intel Xeon)."]}